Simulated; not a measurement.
{"property": "the equilibrium shape of a monolayer island, and the repulsion between steps, from series of vicinal faces", "crystal": "NiAl, in the B2 structure", "terrace": "(110)", "series": ["Steps on NiAl(110), by the step's direction"], "method": "Plane-wave PAW DFT in VASP 6.6.1, in r²SCAN+rVV10, PBEsol, RPBE and LDA, with the datasets Al and Ni (made for PBE), a cutoff of 400 eV and 0.3 eV of first-order Methfessel–Paxton smearing, from which the energies are extrapolated to none. In rVV10, b is 11.95. PBEsol relaxed the atoms, keeping their symmetry, until no force passed 0.010 eV/Å, with rough real-space projectors and 12 to 40 k-points in the whole zone. Each method's energy is a single point on that structure, stretched to the method's own bulk lattice, on 60 to 216 k-points in PBEsol and as dense a mesh in the others. Each slab's energy includes a small correction for the truncation of its Ewald sum. The runs have no spin. There is no spin–orbit, zero-point or thermal term. No reconstruction was tried, though some real faces and edges have one. The slabs are about 18 Å thick.", "definitions": "A step's energy is that of a vicinal face, which is a regular staircase of steps one layer high, less that of its terraces, from flat slabs, for each length of step. Where an edge can end in several ways the lowest of those compared counts, with the chemical potentials midway between the pure elements' limits. Elastic and dipolar forces between steps add a strength over the squared width to the lone step's energy. The fit takes that form. Its ± adds in quadrature its standard error, from few points, and its change when the terraces' energy comes from the two flat slabs of the nearest thicknesses in place of a line through all. It leaves out other errors that the points share. These terraces are narrow, and electronic interactions, which can have either sign, may outweigh that term, so a strength isn't resolved if it's within about three errors of zero, or if the energies change little more with the width than in the numerical checks. The ratios and the shape use each step's widest terraces, and not the fit. The shape is Wulff's construction for a large island one layer high at 0 K, from these directions alone. At real temperatures kinks round its corners.", "known_errors": "This method missed our check against eight ratios of step energies from measured island shapes, which are at finite temperature. r²SCAN+rVV10's median error was 14% (PBEsol 12%, LDA 10%, RPBE 21%), against our mark of 5%, and 15% for guessing that all steps are alike. It was within 7% on Cu(111), Cu(100), Al(111) and Pb(111), and 22% high on Pt(111). Those figures are for Al's first slabs, which were 18 Å thick. At 24 Å, with a denser k-mesh and wider smearing, r²SCAN+rVV10's ratio for Al(111) goes from 3% low to 7% low, which puts the wrong step lowest. In PBEsol tests, steps' energies on Cu(111), Cu(100), Ru(0001), Mo(110) and Ir(111) stayed within ±1.5% in slabs 16 to 24 Å thick. Al's were up to 17% higher at 18 Å than at 24 Å with a denser k-mesh and wider smearing. From 24 to 36 Å, four of Al's then stayed within ±3%. One on Ir(110) varied by ±9% from 18 to 30 Å, one on Pb(100) by ±10% from 18 to 24 Å, and one on Pb(111) by ±13% from 18 to 36 Å. On wide terraces of Cu and Ag, a k-mesh 1.7 times as dense each way moved them by 1 to 3%. So a ratio within about 5% of one isn't resolved.", "steps": {"the step along [1-11]": {"vicinal_faces": ["(3 2 -1)", "(4 3 -1)", "(5 4 -1)", "(6 5 -1)"], "terraces'_widths_in_PBEsol_ang": [5.8, 8.2, 10.5, 12.9], "energies_meV_per_ang": {"r²SCAN+rVV10": [157.6, 150.9, 152.5, 150.9], "PBEsol": [146.9, 140.3, 141.2, 138.8], "RPBE": [122.3, 116.7, 116.6, 114.9], "LDA": [151.3, 144.3, 145.2, 142.6]}, "each_one's_largest_change_in_PBEsol_on_a_thinner_slab_or_a_coarser_k_mesh_meV_per_ang": [0.4, 2.4, 2.3, 4.0], "fitted_lone_step's_energy_meV_per_ang": {"r²SCAN+rVV10": "148.9 ± 2.5", "PBEsol": "137.0 ± 1.5", "RPBE": "113.1 ± 0.9", "LDA": "140.7 ± 1.6"}, "fitted_strength_of_repulsion_meV_ang": {"r²SCAN+rVV10": "271 ± 102", "PBEsol": "325 ± 82", "RPBE": "315 ± 49", "LDA": "342 ± 84"}, "sides_that_symmetry_makes_alike": 4, "share_of_the_island's_outline_percent": {"r²SCAN+rVV10": 8, "PBEsol": 14, "RPBE": 44, "LDA": 1}}, "the step along [001]": {"vicinal_faces": ["(210)", "(320)", "(430)"], "terraces'_widths_in_PBEsol_ang": [6.1, 10.1, 14.2], "energies_meV_per_ang": {"r²SCAN+rVV10": [115.6, 105.6, 103.6], "PBEsol": [114.8, 104.1, 101.1], "RPBE": [116.5, 108.5, 105.5], "LDA": [109.7, 97.1, 93.8]}, "each_one's_largest_change_in_PBEsol_on_a_thinner_slab_or_a_coarser_k_mesh_meV_per_ang": [1.7, 0.3, 2.8], "fitted_lone_step's_energy_meV_per_ang": {"r²SCAN+rVV10": "100.5 ± 2.3", "PBEsol": "98.0 ± 0.9", "RPBE": "103.3 ± 0.8", "LDA": "90.2 ± 0.8"}, "fitted_strength_of_repulsion_meV_ang": {"r²SCAN+rVV10": "551 ± 48", "PBEsol": "619 ± 6", "RPBE": "508 ± 28", "LDA": "705 ± 8"}, "sides_that_symmetry_makes_alike": 2, "share_of_the_island's_outline_percent": {"r²SCAN+rVV10": 51, "PBEsol": 48, "RPBE": 35, "LDA": 53}}, "the step along [1-10]": {"vicinal_faces": ["(2 2 -1)", "(3 3 -1)", "(4 4 -1)", "(5 5 -1)"], "terraces'_widths_in_PBEsol_ang": [5.7, 8.6, 11.5, 14.3], "energies_meV_per_ang": {"r²SCAN+rVV10": [129.1, 124.1, 120.6, 121.1], "PBEsol": [123.8, 119.0, 115.3, 115.1], "RPBE": [121.6, 117.8, 113.8, 114.0], "LDA": [119.2, 113.9, 110.3, 109.8]}, "each_one's_largest_change_in_PBEsol_on_a_thinner_slab_or_a_coarser_k_mesh_meV_per_ang": [5.3, 3.3, 4.0, 3.8], "fitted_lone_step's_energy_meV_per_ang": {"r²SCAN+rVV10": "119.0 ± 2.5", "PBEsol": "113.3 ± 1.3", "RPBE": "112.4 ± 1.3", "LDA": "108.0 ± 1.2"}, "fitted_strength_of_repulsion_meV_ang": {"r²SCAN+rVV10": "331 ± 53", "PBEsol": "352 ± 42", "RPBE": "325 ± 60", "LDA": "367 ± 35"}, "sides_that_symmetry_makes_alike": 2, "share_of_the_island's_outline_percent": {"r²SCAN+rVV10": 41, "PBEsol": 38, "RPBE": 20, "LDA": 45}}}, "lowest_step": {"r²SCAN+rVV10": "the step along [001]", "PBEsol": "the step along [001]", "RPBE": "the step along [001]", "LDA": "the step along [001]"}, "ratios_of_energies_to_that_of_the step along [001]": {"the step along [1-11]": {"r²SCAN+rVV10": 1.46, "PBEsol": 1.37, "RPBE": 1.09, "LDA": 1.52}, "the step along [1-10]": {"r²SCAN+rVV10": 1.17, "PBEsol": 1.14, "RPBE": 1.08, "LDA": 1.17}}, "island's_greatest_width_divided_by_its_least": {"r²SCAN+rVV10": 1.47, "PBEsol": 1.4, "RPBE": 1.18, "LDA": 1.53}, "bulk_lattices_ang": {"r²SCAN+rVV10": {"a": 2.857}, "PBEsol": {"a": 2.863}, "RPBE": {"a": 2.916}, "LDA": {"a": 2.837}}, "run_times": ["r²SCAN+rVV10 fit of a bulk lattice, in VASP, 3 runs (1 to 2 atoms): 113 to 470 s each on 16 vCPUs (AMD EPYC).", "PBEsol fit of a bulk lattice, in VASP, 3 runs (1 to 2 atoms): 15 to 123 s each on 16 vCPUs (AMD EPYC).", "RPBE fit of a bulk lattice, in VASP, 3 runs (1 to 2 atoms): 18 to 62 s each on 16 vCPUs (AMD EPYC, Intel Xeon).", "LDA fit of a bulk lattice, in VASP, 3 runs (1 to 2 atoms): 18 to 122 s each on 16 vCPUs (AMD EPYC).", "PBEsol relaxation of a slab, in VASP, 30 runs (32 to 98 atoms): 137 to 2,170 s each on 32 vCPUs (AMD EPYC, Intel Xeon).", "r²SCAN+rVV10 single point of a slab, in VASP, 31 runs (32 to 98 atoms): 166 to 8,910 s each on 32 vCPUs (AMD EPYC, Intel Xeon).", "PBEsol relaxation of a slab, in VASP, 16 runs (8 to 27 atoms): 161 to 1,260 s each on 16 vCPUs (AMD EPYC, Intel Xeon).", "r²SCAN+rVV10 single point of a slab, in VASP, 17 runs (8 to 27 atoms): 464 to 7,046 s each on 16 vCPUs (AMD EPYC, Intel Xeon).", "PBEsol single point of a slab, in VASP, 46 runs (32 to 98 atoms): 311 to 6,440 s each on 32 vCPUs (AMD EPYC, Intel Xeon).", "PBEsol single point of a slab, in VASP, 18 runs (8 to 27 atoms): 164 to 2,080 s each on 16 vCPUs (AMD EPYC, Intel Xeon).", "RPBE single point of a slab, in VASP, 16 runs (35 to 98 atoms): 569 to 8,381 s each on 32 vCPUs (AMD EPYC, Intel Xeon).", "RPBE single point of a slab, in VASP, 12 runs (8 to 27 atoms): 208 to 2,611 s each on 16 vCPUs (AMD EPYC).", "LDA single point of a slab, in VASP, 16 runs (35 to 98 atoms): 461 to 5,848 s each on 32 vCPUs (AMD EPYC, Intel Xeon).", "LDA single point of a slab, in VASP, 12 runs (8 to 27 atoms): 182 to 2,411 s each on 16 vCPUs (AMD EPYC, Intel Xeon)."]}